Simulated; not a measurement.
{"formula": "SrCaMgSbAs", "space_group": "Cmc2_1", "property": "point defect", "of": {"defect": "interstitial H"}, "method": {"name": "r²SCAN+rVV10 supercell at one k-point, searched from several starting structures in PBEsol, corrected for its size, and set against HSE06's band edges", "program": "VASP 6.6.1, with our DFT code for the band edges and the permittivity, and pydefect 0.10.1 for the correction", "known_error": "Hydrogen's levels were 0.07 eV from measured ones on average in eight semiconductors; formation energies were 0.5 eV off for Schottky and Frenkel pairs, nearly all in halides, and a like calculation of neutral oxygen vacancies was 0.8 eV off."}, "notes": ["Charges from +1 to −1 were calculated, in a supercell of 50 atoms whose images lie 11.7 Å apart. There, at one mean-value k-point, away from Γ, VASP relaxed eleven defect structures with PBEsol, and then, with r²SCAN+rVV10, the best at each charge that the defect held. A relaxation stops, often at its first step in the second functional, once it is predicted to gain under 4 meV more in the first or 8 meV in the second, and that gain is counted. One that runs out of steps may have up to 50 meV left. The size correction (after Kumagai and Oba) uses a static permittivity of 13.5 to 15.1 by axis.", "H₂ is taken as no richer than at 1000 K and 1 bar, and all else is at 0 K.", "Only its likeliest places were calculated, so a lower one may have been missed. Only the nearest neighbours are listed, so longer bonds may be left out.", "The remaining notes are on the crystal's structure and ground state.", "The gap in r²SCAN+rVV10 is typically 20 to 30% too narrow, by our tests.", "With spin–orbit coupling a gap in r²SCAN+rVV10 is usually too narrow, so it needn't be nearer the real one than the gap without."], "values": {"host_band_gap_eV": 1.56, "stable_charges": [1, -1], "transition_levels": [{"charges": "+1/-1", "above_valence_band_eV": 0.55, "below_conduction_band_eV": 1.01}], "formation_energy_with_fermi_level_at_valence_band_top_eV": {"+1": 1.03, "-1": 2.13}, "formation_energy_with_fermi_level_in_mid_gap_eV": 1.35, "growth_for_these_energies": {"favours_the_defect": "most", "chemical_potentials_from_elements_at_0_K_eV": {"H": -1.0}, "in_equilibrium_with": ["solid SrMg₂As₂ from the Materials Project", "solid Ca₅Sb₃H from our own calculations", "solid Sr₂Ca₃Sb₄ (structure by analogy)", "solid Sr₂MgSb₂ from OQMD", "solid SrCaMgAs₂ (structure by analogy)"]}}, "structure": {"cell": {"a": 4.494, "b": 17.094, "c": 7.605}, "sites": [["Sr", "4a", 0, 0.2106, 0], ["Ca", "4a", 0, 0.0344, 0.3557], ["Mg", "4a", 0, 0.4036, 0.1879], ["Sb", "4a", 0, 0.4348, 0.5639], ["As", "4a", 0, 0.1676, 0.5975]], "relaxed_in": "r²SCAN+rVV10", "starting_structure": "a calculated one from the Open Quantum Materials Database"}, "ground_state": {"method": "r²SCAN+rVV10", "program": "our DFT code", "energy_above_hull_meV_per_atom": 0, "magnetic_order": "none"}, "notes_on_the_results": {"notes": ["Aligned by the mean electrostatic potential, HSE06's valence-band top lies 0.20 eV below r²SCAN+rVV10's, and its conduction-band bottom 0.08 eV above r²SCAN+rVV10's, whose gap is 1.29 eV with the supercell's settings. These values leave out spin–orbit coupling, which narrows the ground state's gap by 0.14 eV. Unless it is said below, a deep level stays put while those edges move, so its depth changes by that edge's shift.", "The level (+1/−1) takes more than one electron at once (negative U), and there the charge 0 lies 0.50 eV higher by a hydrogen-like estimate.", "At a charge of +1, it has 1 As at 1.57 Å. At a charge of −1, it has 1 Mg at 2.06 Å and 3 Sr at 2.43 to 2.50 Å.", "From H₂ gas at 1000 K and 1 bar, whatever else that would form, H⁺ costs 0.74 eV with the Fermi level at the valence-band top."]}, "run_times": {"this_property": ["Our DFT code, r²SCAN single point, 2 runs (10 atoms): 16 s (45 k-points) and 40 s (160 k-points) on 4 vCPUs (Intel Xeon).", "Our DFT code, r²SCAN single point with band energies, 2 runs (10 atoms, 45 k-points): 20 s (bands at 8 k-points) and 54 s (bands at 62 k-points) on 4 vCPUs (Intel Xeon).", "Our DFT code, HSE06 single point with band energies (10 atoms, 48 k-points, bands at 1 k-point): 2.4 min on 16 vCPUs (Intel Xeon).", "Our DFT code, r²SCAN single point with band energies (10 atoms, 80 k-points, bands at 4 k-points): 21 s on 4 vCPUs (Intel Xeon).", "Our DFT code, r²SCAN DFPT Γ-point phonons, permittivity and Born charges with their ground state (10 atoms, 80 k-points, further k-points of its own for the field's response): 56 s on 16 vCPUs (AMD EPYC).", "pydefect, finite-size charge corrections, 11 runs: 2 s each on 4 vCPUs (Intel Xeon), summing to 22 s.", "Its runs, timed or not, include those on the perfect crystal, and any on an element, but not those behind its hull of competing phases."]}}